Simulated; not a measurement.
{"material": "β-Al₀.₂₅In₀.₅Ga₁.₂₅O₃/β-In₀.₅Ga₁.₅O₃ on β-Al₀.₂₅In₀.₅Ga₁.₂₅O₃(001)", "family": "junctions of β-Ga₂O₃'s alloys", "design": {"substrate": "beta-Al0.25In0.5Ga1.25O3", "face": "001", "first": "beta-Al0.25In0.5Ga1.25O3", "second": "beta-In0.5Ga1.5O3"}, "junction": "β-Al₀.₂₅In₀.₅Ga₁.₂₅O₃/β-In₀.₅Ga₁.₅O₃ on β-Al₀.₂₅In₀.₅Ga₁.₂₅O₃(001)", "structure": "β-gallia", "substrate": "β-Al₀.₂₅In₀.₅Ga₁.₂₅O₃", "face": "(001)", "method": {"program": "dft", "version": "0.2.0 for most permittivities and relaxations of superlattices", "settings": "PAW at 520 eV. Each layer is relaxed in r²SCAN as a strained bulk crystal. Its band edges are those of a dielectric-dependent hybrid, which is PBE0 with its share of exact exchange set once to the inverse of the layer's electronic permittivity in r²SCAN. r²SCAN adds the shifts from a finer k-mesh and from spin–orbit coupling. The potentials at the atoms of an r²SCAN superlattice line up the two layers, whose middles are held while the interfaces relax, and the barriers are the mean of its two interfaces'."}, "check_against_measurements": {"summary": "The barrier for electrons was compared with 10 measured junctions of β-(Al,Ga)₂O₃ on β-Ga₂O₃ (Bhuiyan et al., 2020, 2021 and 2023; Wakabayashi et al., 2018), each a valence offset from photoemission plus measured gaps, with up to 52% Al, which was rounded to eighths. Its mean error was 0.07 eV in a value and 0.12 eV in a change between two junctions, but nine of the ten come from one laboratory and are uncertain by 0.15 to 0.2 eV, and four are on (100), which isn't offered here since its calculated value depends by up to 0.2 eV on where the alloy's cell is cut. The barrier for holes, on which the type of alignment rests, failed its check, and the face's effect, alloys with In or more Al, other substrates and the gaps are unchecked.", "properties": {"barrier for electrons": {"bar": "met", "least_change_taken_as_resolved": "0.2 eV"}}, "failed": {"barrier for holes": "an error in a change of 0.133 eV, against a bar of 0.06 and 0.125 for predicting no change"}}, "warnings": "An alloy is one small ordered cell, the interfaces are undoped, and the atoms don't vibrate. Whether a layer could be grown, or would relax its strain, separate or take another structure, is untested.", "definitions": "The barrier for electrons is the second layer's conduction edge less the first's, and that for holes is the first's valence edge less the second's. Of the four methods, the last is the result, and the only one that the check against measurements speaks of. The substrate only sets the lattice in the plane. Strain is positive under tension, against a lattice that in an alloy is interpolated linearly between calculated ones.", "barriers_from_the_first_layer_into_the_second_eV": {"r²SCAN": {"electrons": -0.132, "holes": 0.115}, "HSE06": {"electrons": -0.114, "holes": 0.119}, "dielectric-dependent hybrid": {"electrons": -0.14, "holes": 0.073}, "that hybrid with spin–orbit coupling": {"electrons": -0.14, "holes": 0.073}}, "calculated_alignment": "between straddling and staggered, as one barrier is under 0.1 eV", "layers": [{"material": "β-Al₀.₂₅In₀.₅Ga₁.₂₅O₃", "is_an_ordered_model_of_an_alloy": true, "strains_along_the_cell_vectors_in_the_plane_percent": [0.0, 0.0], "principal_strains_in_the_plane_percent": [-0.0, 0.0], "strain_along_the_growth_percent": 0.31, "mean_bonds_A": {"In–O": 2.148, "Al–O": 1.978, "Ga–O": 2.027, "Ga–O in tetrahedra": 1.851}, "electronic_permittivity_r2scan": 3.74, "share_of_exact_exchange": 0.267, "orbitals_of_the_edges_r2scan": {"valence": {"O 2p": 0.985, "Ga 3d": 0.01}, "conduction": {"O 2s": 0.288, "O 2p": 0.052, "In 5s": 0.213, "In 5p": 0.006, "Al 3s": 0.042, "Ga 4s": 0.388, "Ga 4p": 0.01}}, "gap_eV": {"r²SCAN": 2.555, "HSE06": 3.642, "dielectric-dependent hybrid": 4.525, "that hybrid with spin–orbit coupling": 4.526}, "structure_before_relaxing_A": {"symbols": ["O", "O", "O", "O", "O", "O", "O", "O", "O", "O", "O", "O", "In", "Al", "In", "Ga", "Ga", "Ga", "Ga", "Ga"], "cell": [[12.562, 0.0, 0.0], [0.0, 3.117, 0.0], [-1.311736, 0.0, 5.742077]], "positions": [[1.928439, 0.0, 0.631628], [8.209439, 1.5585, 0.631628], [5.893636, 0.0, 1.475714], [12.174636, 1.5585, 1.475714], [9.815545, 0.0, 2.509288], [3.534545, 1.5585, 2.509288], [1.434718, 0.0, 3.232789], [7.715718, 1.5585, 3.232789], [5.356628, 0.0, 4.266363], [-0.924372, 1.5585, 4.266363], [9.321825, 0.0, 5.110448], [3.040825, 1.5585, 5.110448], [7.879035, 0.0, 1.803012], [1.598035, 1.5585, 1.803012], [3.371229, 0.0, 3.939065], [9.652229, 1.5585, 3.939065], [11.162514, 0.0, 1.177126], [4.881514, 1.5585, 1.177126], [0.08775, 0.0, 4.564951], [6.36875, 1.5585, 4.564951]]}, "structure_after_relaxing_A": {"symbols": ["O", "O", "O", "O", "O", "O", "O", "O", "O", "O", "O", "O", "In", "Al", "In", "Ga", "Ga", "Ga", "Ga", "Ga"], "cell": [[12.562, 0.0, 0.0], [0.0, 3.117, 0.0], [-1.317966, 0.0, 5.760113]], "positions": [[1.766299, 0.0, 0.635474], [8.268651, 1.5585, 0.556607], [5.742311, 0.0, 1.464606], [12.21291, 1.5585, 1.472931], [9.961927, 0.0, 2.604737], [3.356346, 1.5585, 2.324752], [1.290912, 0.0, 3.124524], [7.827367, 1.5585, 3.396143], [5.462158, 0.0, 4.278345], [-0.877947, 1.5585, 4.313792], [9.465668, 0.0, 5.19438], [2.929119, 1.5585, 5.178194], [7.884835, 0.0, 1.879591], [1.481525, 1.5585, 1.732454], [3.347924, 0.0, 3.8554], [9.784521, 1.5585, 4.044924], [11.249288, 0.0, 1.233028], [4.791067, 1.5585, 1.141314], [0.079864, 0.0, 4.574057], [6.415594, 1.5585, 4.59588]]}}, {"material": "β-In₀.₅Ga₁.₅O₃", "is_an_ordered_model_of_an_alloy": true, "strains_along_the_cell_vectors_in_the_plane_percent": [-0.44, -0.51], "principal_strains_in_the_plane_percent": [-0.51, -0.44], "strain_along_the_growth_percent": 0.55, "mean_bonds_A": {"In–O": 2.146, "Ga–O": 2.024, "Ga–O in tetrahedra": 1.849}, "electronic_permittivity_r2scan": 3.84, "share_of_exact_exchange": 0.26, "orbitals_of_the_edges_r2scan": {"valence": {"O 2p": 0.985, "Ga 3d": 0.011}, "conduction": {"O 2s": 0.298, "O 2p": 0.023, "In 5s": 0.195, "Ga 4s": 0.47, "Ga 4p": 0.011}}, "gap_eV": {"r²SCAN": 2.537, "HSE06": 3.648, "dielectric-dependent hybrid": 4.458, "that hybrid with spin–orbit coupling": 4.459}, "structure_before_relaxing_A": {"symbols": ["O", "O", "O", "O", "O", "O", "O", "O", "O", "O", "O", "O", "In", "Ga", "In", "Ga", "Ga", "Ga", "Ga", "Ga"], "cell": [[12.562, 0.0, 0.0], [0.0, 3.117, 0.0], [-1.31784, 0.0, 5.782738]], "positions": [[1.927768, 0.0, 0.636101], [8.208768, 1.5585, 0.636101], [5.892067, 0.0, 1.486164], [12.173067, 1.5585, 1.486164], [9.812878, 0.0, 2.527057], [3.531878, 1.5585, 2.527057], [1.431282, 0.0, 3.255681], [7.712282, 1.5585, 3.255681], [5.352093, 0.0, 4.296574], [-0.928907, 1.5585, 4.296574], [9.316393, 0.0, 5.146637], [3.035393, 1.5585, 5.146637], [7.877118, 0.0, 1.81578], [1.596118, 1.5585, 1.81578], [3.367042, 0.0, 3.966958], [9.648042, 1.5585, 3.966958], [11.161263, 0.0, 1.185461], [4.880263, 1.5585, 1.185461], [0.082897, 0.0, 4.597277], [6.363897, 1.5585, 4.597277]]}, "structure_after_relaxing_A": {"symbols": ["O", "O", "O", "O", "O", "O", "O", "O", "O", "O", "O", "O", "In", "Ga", "In", "Ga", "Ga", "Ga", "Ga", "Ga"], "cell": [[12.562, 0.0, 0.0], [0.0, 3.117, 0.0], [-1.316937, 0.0, 5.797598]], "positions": [[1.804021, -0.0, 0.592057], [8.292474, 1.5585, 0.567909], [5.762143, -0.0, 1.471811], [12.143055, 1.5585, 1.462234], [9.944968, 0.0, 2.621492], [3.424149, 1.5585, 2.384591], [1.300094, -0.0, 3.176106], [7.820913, 1.5585, 3.413007], [5.48292, 0.0, 4.325787], [-0.897992, 1.5585, 4.335364], [9.441042, 0.0, 5.205541], [2.952588, 1.5585, 5.229689], [7.878559, 0.0, 1.892466], [1.481995, 1.5585, 1.741332], [3.366504, -0.0, 3.905132], [9.763068, 1.5585, 4.056266], [11.188814, 0.0, 1.213174], [4.811865, 1.5585, 1.155273], [0.056249, -0.0, 4.584424], [6.433198, 1.5585, 4.642325]]}}], "superlattice": {"thicknesses_A": {"β-Al₀.₂₅In₀.₅Ga₁.₂₅O₃": 14.4, "β-In₀.₅Ga₁.₅O₃": 14.5}, "atoms_held": [1, 4, 7, 10, 13, 16, 19, 21, 23, 25, 26, 28, 31, 34, 37, 39, 41, 44, 46, 48, 51, 53, 54, 56, 58, 60, 63, 66, 69, 72, 75, 78, 80, 82, 85, 88, 91, 93, 95, 98], "structure_before_relaxing_A": {"symbols": ["O", "O", "O", "O", "O", "O", "O", "O", "O", "O", "O", "O", "O", "O", "O", "O", "O", "O", "O", "O", "O", "O", "O", "O", "O", "O", "O", "O", "O", "O", "In", "In", "In", "Al", "Al", "Al", "In", "In", "Ga", "Ga", "Ga", "Ga", "Ga", "Ga", "Ga", "Ga", "Ga", "Ga", "Ga", "Ga", "O", "O", "O", "O", "O", "O", "O", "O", "O", "O", "O", "O", "O", "O", "O", "O", "O", "O", "O", "O", "O", "O", "O", "O", "O", "O", "O", "O", "O", "O", "In", "In", "Ga", "Ga", "In", "In", "In", "Ga", "Ga", "Ga", "Ga", "Ga", "Ga", "Ga", "Ga", "Ga", "Ga", "Ga", "Ga", "Ga"], "cell": [[12.562, 0.0, 0.0], [0.0, 3.117, 0.0], [5.974742, 0.0, 28.894278]], "positions": [[1.766299, 0.0, 0.635474], [13.010333, 0.0, 6.395587], [11.692367, 0.0, 12.1557], [8.268651, 1.5585, 0.556607], [6.950685, 1.5585, 6.31672], [5.632719, 1.5585, 12.076833], [5.742311, 0.0, 1.464606], [4.424345, 0.0, 7.224719], [3.106379, 0.0, 12.984832], [12.21291, 1.5585, 1.472931], [10.894944, 1.5585, 7.233044], [9.576978, 1.5585, 12.993157], [9.961927, 0.0, 2.604737], [8.643961, 0.0, 8.36485], [7.325995, 0.0, 14.124963], [3.356346, 1.5585, 2.324752], [2.03838, 1.5585, 8.084865], [13.282414, 1.5585, 13.844978], [1.290912, 0.0, 3.124524], [12.534946, 0.0, 8.884637], [7.827367, 1.5585, 3.396143], [6.509401, 1.5585, 9.156256], [5.462158, 0.0, 4.278345], [4.144192, 0.0, 10.038458], [11.684053, 1.5585, 4.313792], [10.366087, 1.5585, 10.073905], [9.465668, 0.0, 5.19438], [8.147702, 0.0, 10.954493], [2.929119, 1.5585, 5.178194], [14.173153, 1.5585, 10.938307], [7.884835, 0.0, 1.879591], [6.566869, 0.0, 7.639704], [5.248903, 0.0, 13.399817], [1.481525, 1.5585, 1.732454], [12.725559, 1.5585, 7.492567], [11.407593, 1.5585, 13.25268], [3.347924, 0.0, 3.8554], [2.029958, 0.0, 9.615513], [9.784521, 1.5585, 4.044924], [8.466555, 1.5585, 9.805037], [11.249288, 0.0, 1.233028], [9.931322, 0.0, 6.993141], [8.613356, 0.0, 12.753254], [4.791067, 1.5585, 1.141314], [3.473101, 1.5585, 6.901427], [14.717135, 1.5585, 12.66154], [12.641864, 0.0, 4.574057], [11.323898, 0.0, 10.33417], [6.415594, 1.5585, 4.59588], [5.097628, 1.5585, 10.355993], [10.412638, 0.0, 17.891138], [9.095701, 0.0, 23.688736], [4.339091, 1.5585, 17.86699], [15.584154, 1.5585, 23.664588], [14.37076, 0.0, 18.770893], [13.053823, 0.0, 24.56849], [8.189672, 1.5585, 18.761316], [6.872735, 1.5585, 24.558913], [5.991585, 0.0, 19.920573], [17.236648, 0.0, 25.718172], [12.032766, 1.5585, 19.683672], [10.715829, 1.5585, 25.48127], [11.225648, 0.0, 14.677589], [9.908711, 0.0, 20.475187], [8.591774, 0.0, 26.272785], [5.184467, 1.5585, 14.91449], [16.42953, 1.5585, 20.712088], [15.112593, 1.5585, 26.509686], [15.408474, 0.0, 15.82727], [14.091537, 0.0, 21.624868], [12.7746, 0.0, 27.422466], [9.027562, 1.5585, 15.836848], [7.710625, 1.5585, 21.634445], [6.393688, 1.5585, 27.432044], [6.804596, 0.0, 16.707024], [5.487659, 0.0, 22.504622], [16.732722, 0.0, 28.30222], [12.878142, 1.5585, 16.731172], [11.561205, 1.5585, 22.52877], [10.244268, 1.5585, 28.326368], [16.487176, 0.0, 19.191548], [15.170239, 0.0, 24.989146], [10.090612, 1.5585, 19.040414], [8.773675, 1.5585, 24.838012], [13.292058, 0.0, 15.406616], [11.975121, 0.0, 21.204213], [10.658184, 0.0, 27.001812], [7.126622, 1.5585, 15.55775], [5.809685, 1.5585, 21.355347], [17.054748, 1.5585, 27.152945], [7.235431, 0.0, 18.512256], [5.918494, 0.0, 24.309853], [13.420482, 1.5585, 18.454354], [12.103545, 1.5585, 24.251952], [9.981803, 0.0, 16.085907], [8.664866, 0.0, 21.883506], [7.347929, 0.0, 27.681104], [3.796752, 1.5585, 16.143808], [15.041815, 1.5585, 21.941406], [13.724878, 1.5585, 27.739004]]}, "structure_after_relaxing_A": {"symbols": ["O", "O", "O", "O", "O", "O", "O", "O", "O", "O", "O", "O", "O", "O", "O", "O", "O", "O", "O", "O", "O", "O", "O", "O", "O", "O", "O", "O", "O", "O", "In", "In", "In", "Al", "Al", "Al", "In", "In", "Ga", "Ga", "Ga", "Ga", "Ga", "Ga", "Ga", "Ga", "Ga", "Ga", "Ga", "Ga", "O", "O", "O", "O", "O", "O", "O", "O", "O", "O", "O", "O", "O", "O", "O", "O", "O", "O", "O", "O", "O", "O", "O", "O", "O", "O", "O", "O", "O", "O", "In", "In", "Ga", "Ga", "In", "In", "In", "Ga", "Ga", "Ga", "Ga", "Ga", "Ga", "Ga", "Ga", "Ga", "Ga", "Ga", "Ga", "Ga"], "cell": [[12.562, 0.0, 0.0], [0.0, 3.117, 0.0], [5.974742, 0.0, 28.894278]], "positions": [[1.756559, -0.0, 0.635359], [13.010333, 0.0, 6.395587], [11.695272, 0.0, 12.158076], [8.27575, 1.5585, 0.554844], [6.950685, 1.5585, 6.31672], [5.624905, 1.5585, 12.079644], [5.74358, -0.0, 1.469455], [4.424345, 0.0, 7.224719], [3.098494, -0.0, 12.99382], [12.205872, 1.5585, 1.4668], [10.894944, 1.5585, 7.233044], [9.579742, 1.5585, 12.999962], [9.961605, 0.0, 2.602638], [8.643961, 0.0, 8.36485], [7.322578, -0.0, 14.123258], [3.353369, 1.5585, 2.323438], [2.03838, 1.5585, 8.084865], [13.282098, 1.5585, 13.85901], [1.287911, -0.0, 3.123522], [12.534946, 0.0, 8.884637], [7.826798, 1.5585, 3.395166], [6.509401, 1.5585, 9.156256], [5.46101, -0.0, 4.280509], [4.144192, 0.0, 10.038458], [11.683774, 1.5585, 4.314416], [10.366087, 1.5585, 10.073905], [9.465668, 0.0, 5.19438], [8.14895, -0.0, 10.956184], [2.929119, 1.5585, 5.178194], [14.173092, 1.5585, 10.940921], [7.884308, 0.0, 1.876058], [6.566869, 0.0, 7.639704], [5.239089, -0.0, 13.402642], [1.47537, 1.5585, 1.731697], [12.725559, 1.5585, 7.492567], [11.413417, 1.5585, 13.255745], [3.346567, 0.0, 3.853232], [2.029958, 0.0, 9.615513], [9.784325, 1.5585, 4.042486], [8.466555, 1.5585, 9.805037], [11.242413, 0.0, 1.222642], [9.931322, 0.0, 6.993141], [8.613543, -0.0, 12.754368], [4.792523, 1.5585, 1.143966], [3.473101, 1.5585, 6.901427], [14.711058, 1.5585, 12.666746], [12.641864, 0.0, 4.574057], [11.324692, 0.0, 10.334362], [6.415594, 1.5585, 4.59588], [5.097384, 1.5585, 10.35601], [10.417211, 0.0, 17.888703], [9.095701, 0.0, 23.688736], [4.332014, 1.5585, 17.863509], [15.584154, 1.5585, 23.664588], [14.37076, 0.0, 18.770893], [13.055526, 0.0, 24.568946], [8.189672, 1.5585, 18.761316], [6.871963, 1.5585, 24.554079], [5.991585, 0.0, 19.920573], [17.240478, 0.0, 25.721843], [12.032766, 1.5585, 19.683672], [10.714108, 1.5585, 25.477215], [11.221832, 0.0, 14.650607], [9.908711, 0.0, 20.475187], [8.587644, -0.0, 26.277776], [5.184746, 1.5585, 14.919539], [16.42953, 1.5585, 20.712088], [15.118594, 1.5585, 26.513666], [15.396911, -0.0, 15.819709], [14.091537, 0.0, 21.624868], [12.767445, 0.0, 27.41286], [9.035763, 1.5585, 15.840249], [7.710625, 1.5585, 21.634445], [6.406909, 1.5585, 27.435365], [6.807819, 0.0, 16.707453], [5.487659, 0.0, 22.504622], [16.755415, 0.0, 28.315628], [12.879353, 1.5585, 16.725217], [11.561205, 1.5585, 22.52877], [10.229168, 1.5585, 28.31574], [16.487176, 0.0, 19.191548], [15.175364, 0.0, 24.992457], [10.090612, 1.5585, 19.040414], [8.769018, 1.5585, 24.841384], [13.278506, -0.0, 15.396359], [11.975121, 0.0, 21.204213], [10.654302, 0.0, 26.993786], [7.135954, 1.5585, 15.562254], [5.809685, 1.5585, 21.355347], [17.068007, 1.5585, 27.162054], [7.236704, -0.0, 18.513741], [5.918494, 0.0, 24.309853], [13.419165, 1.5585, 18.452678], [12.103545, 1.5585, 24.251952], [9.995978, 0.0, 16.078741], [8.664866, 0.0, 21.883506], [7.357999, -0.0, 27.710484], [3.788258, 1.5585, 16.141801], [15.041815, 1.5585, 21.941406], [13.717909, 1.5585, 27.725452]]}}, "run_times": ["r²SCAN relaxation of a strained layer in the DFT code, 2 runs (20 atoms): 21 to 31 s each on 16 vCPUs (AMD EPYC).", "r²SCAN bands and permittivity of a strained layer in the DFT code, 2 runs (20 atoms): 91 to 161 s each on 16 vCPUs (AMD EPYC, Intel Xeon).", "r²SCAN, HSE06, dielectric-dependent hybrid and spin–orbit levels of a strained layer in the DFT code, 2 runs (20 atoms): 147 to 165 s each on 16 vCPUs (Intel Xeon).", "r²SCAN relaxation of the superlattice (100 atoms): 74 s on 16 vCPUs (AMD EPYC)."]}